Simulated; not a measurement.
{"formula": "Li4CrW2SbO12", "space_group": "P1", "property": "electric field gradients and quadrupole couplings", "method": {"name": "r²SCAN+U (U = 1 eV on Cr and 3 eV on W)", "program": "dft", "known_error": "In our tests on 74 crystals, none a known magnet or with a U, 83 quadrupole couplings lay typically 10% from the measured ones, but small ones can be far off, and in four salts with nearly degenerate d orbitals Fe's Mössbauer splittings were mostly 1.6 to 3 times too large."}, "notes": ["The gradients are for atoms at rest. Vzz is the tensor's principal value of largest size. A coupling is the size of eQVzz/h, for the isotope's tabulated quadrupole moment Q (Stone, IAEA, INDC(NDS)-0833, 2021). A site's number counts its element's sites in the structure's order.", "Spin–orbit coupling is left out, which can move the gradients at and beside W and Sb. In our tests it moved some heavy elements' by next to nothing, and Bi's in Bi₂Se₃ by over half.", "We haven't compared a gradient at W1 and W2 with measurement, so the known error doesn't cover it.", "The gradients are those of the magnetic state, whose order, uneven filling of the orbitals or slight distortion can give a site a gradient or an asymmetry that the structure's symmetry forbids. Where it makes a site's atoms differ, the largest is given. An NQR line leaves out the hyperfine field of that order, which would split it.", "The remaining notes are on the crystal's structure and ground state.", "In our tests on oxides, the gap in r²SCAN with a U missed measured ones by 0.5 eV on average, and was about as often too wide as too narrow.", "r²SCAN+U can choose the wrong magnetic order, or give one to a crystal that really has none."], "values": {"sites": {"Li1": {"Vzz_1e21_V_per_m2": 0.14, "asymmetry": 0.77, "isotope": "7Li", "quadrupole_coupling_size_MHz": 0.136, "highest_NQR_line_MHz": 0.074}, "Li2": {"Vzz_1e21_V_per_m2": 0.085, "asymmetry": 0.27, "isotope": "7Li", "quadrupole_coupling_size_MHz": 0.083, "highest_NQR_line_MHz": 0.042}, "Li3": {"Vzz_1e21_V_per_m2": 0.18, "asymmetry": 0.24, "isotope": "7Li", "quadrupole_coupling_size_MHz": 0.174, "highest_NQR_line_MHz": 0.088}, "Li4": {"Vzz_1e21_V_per_m2": 0.157, "asymmetry": 0.59, "isotope": "7Li", "quadrupole_coupling_size_MHz": 0.151, "highest_NQR_line_MHz": 0.08}, "Cr": {"Vzz_1e21_V_per_m2": 1.64, "asymmetry": 0.24, "isotope": "53Cr", "quadrupole_coupling_size_MHz": 5.93, "highest_NQR_line_MHz": 2.99}, "W1": {"Vzz_1e21_V_per_m2": -31.4, "asymmetry": 0.22}, "W2": {"Vzz_1e21_V_per_m2": 30.4, "asymmetry": 0.28}, "Sb": {"Vzz_1e21_V_per_m2": -3.12, "asymmetry": 0.37, "Vzz_axis": "towards a neighbouring O", "isotope": "121Sb", "quadrupole_coupling_size_MHz": 41.0, "highest_NQR_line_MHz": 12.0}, "O1": {"Vzz_1e21_V_per_m2": 3.7, "asymmetry": 0.23, "isotope": "17O", "quadrupole_coupling_size_MHz": 2.29, "highest_NQR_line_MHz": 0.68}, "O2": {"Vzz_1e21_V_per_m2": 9.46, "asymmetry": 0.16, "isotope": "17O", "quadrupole_coupling_size_MHz": 5.86, "highest_NQR_line_MHz": 1.75}, "O3": {"Vzz_1e21_V_per_m2": 3.86, "asymmetry": 0.7, "isotope": "17O", "quadrupole_coupling_size_MHz": 2.39, "highest_NQR_line_MHz": 0.664}, "O4": {"Vzz_1e21_V_per_m2": 4.25, "asymmetry": 0.34, "isotope": "17O", "quadrupole_coupling_size_MHz": 2.63, "highest_NQR_line_MHz": 0.773}, "O5": {"Vzz_1e21_V_per_m2": 8.72, "asymmetry": 0.32, "isotope": "17O", "quadrupole_coupling_size_MHz": 5.4, "highest_NQR_line_MHz": 1.59}, "O6": {"Vzz_1e21_V_per_m2": 8.97, "asymmetry": 0.22, "isotope": "17O", "quadrupole_coupling_size_MHz": 5.55, "highest_NQR_line_MHz": 1.65}, "O7": {"Vzz_1e21_V_per_m2": 9.89, "asymmetry": 0.23, "isotope": "17O", "quadrupole_coupling_size_MHz": 6.12, "highest_NQR_line_MHz": 1.82}, "O8": {"Vzz_1e21_V_per_m2": 3.64, "asymmetry": 0.53, "isotope": "17O", "quadrupole_coupling_size_MHz": 2.25, "highest_NQR_line_MHz": 0.643}, "O9": {"Vzz_1e21_V_per_m2": 9.31, "asymmetry": 0.31, "isotope": "17O", "quadrupole_coupling_size_MHz": 5.76, "highest_NQR_line_MHz": 1.7}, "O10": {"Vzz_1e21_V_per_m2": 3.68, "asymmetry": 0.69, "isotope": "17O", "quadrupole_coupling_size_MHz": 2.28, "highest_NQR_line_MHz": 0.635}, "O11": {"Vzz_1e21_V_per_m2": 7.94, "asymmetry": 0.34, "isotope": "17O", "quadrupole_coupling_size_MHz": 4.91, "highest_NQR_line_MHz": 1.44}, "O12": {"Vzz_1e21_V_per_m2": 3.63, "asymmetry": 0.62, "isotope": "17O", "quadrupole_coupling_size_MHz": 2.25, "highest_NQR_line_MHz": 0.634}}}, "structure": {"cell": {"a": 5.067, "b": 5.359, "c": 7.37, "alpha": 85.74, "beta": 89.96, "gamma": 89.98}, "sites": [["Li", "1a", 0, 0, 0], ["Li", "1a", 0.0068, 0.992, 0.4687], ["Li", "1a", 0.5011, 0.6459, 0.0646], ["Li", "1a", 0.5093, 0.5285, 0.4727], ["Cr", "1a", 0.0025, 0.5789, 0.2711], ["W", "1a", 0.0094, 0.5731, 0.771], ["W", "1a", 0.5002, 0.0898, 0.2673], ["Sb", "1a", 0.5069, 0.0804, 0.7657], ["O", "1a", 0.1219, 0.5931, 0.0133], ["O", "1a", 0.1871, 0.896, 0.7067], ["O", "1a", 0.2016, 0.2686, 0.3329], ["O", "1a", 0.3133, 0.7836, 0.3271], ["O", "1a", 0.3216, 0.4026, 0.7048], ["O", "1a", 0.3767, 0.0784, 0.0183], ["O", "1a", 0.6382, 0.0912, 0.5178], ["O", "1a", 0.6821, 0.3922, 0.2177], ["O", "1a", 0.703, 0.7744, 0.8433], ["O", "1a", 0.8035, 0.8953, 0.2164], ["O", "1a", 0.8239, 0.2723, 0.8377], ["O", "1a", 0.8861, 0.5926, 0.5313]], "relaxed_in": "r²SCAN+U (U = 1 eV on Cr and 3 eV on W)", "starting_structure": "a calculated one from the Alexandria database"}, "ground_state": {"method": "r²SCAN+U", "program": "dft", "energy_above_hull_meV_per_atom": 44, "magnetic_order": "antiferromagnetic"}, "notes_on_the_results": {"notes": ["By Löwdin's projections, Sb's p orbital along the axis of Vzz holds 0.58 electrons, and the two across it 0.58 each on average. These counts move charge from anions to cations, so they compare only between sites with like neighbours, and to about 0.03 electron. In our tests an imbalance of under 0.2 electron followed the gradient poorly."]}, "run_times": {"this_property": ["r²SCAN+U single point with electric field gradients (40 atoms, 96 k-points, spin-polarised): 3.2 min on 16 vCPUs (Intel Xeon).", "r²SCAN+U single point (40 atoms, 96 k-points, spin-polarised): 3.7 min on 16 vCPUs (Intel Xeon).", "Together these used 1.9 vCPU-hours."]}}